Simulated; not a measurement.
{"series": "RuF5* + SiH3* → RuF4* + SiH3F*, on the clean faces of conductors", "what_changes": "the face", "about": "These values are gathered from the members' own records, and the series may have further members that aren't given here. A pair of members is compared in the methods that have both. The methods disagree on it if two put it in opposite orders, each by more than any stated margin, and it's otherwise too close to tell if one is within that margin. Signs are counted likewise. A percentage is null where the mean size is within the margin. Agreement between methods doesn't show that they're right.", "quantities": [{"quantity": "the barrier, as the rise from the reactants to the highest of them, the top and the products, in eV", "methods_and_checks": ["Plane-wave PAW DFT. rev-vdW-DF2 made the structures and vibrations, from starts that learned potentials proposed, and r²SCAN+rVV10, optB88-vdW and RPBE are single points on those structures. optB88-vdW is close kin to rev-vdW-DF2, so their agreement shows little, and RPBE has no dispersion, so it binds large fragments too weakly. A star marks what is adsorbed. Each fragment is alone in its cell on a clean face, where a film that grows is crowded and rough. Energies are electronic, with no zero-point energy unless they say so. Against 15 barriers of small molecules on Ru, Rh, Ir and NiAl, derived from measurements (three are those of functionals that match molecular beams, one of them RPBE), the mean absolute error was 0.41 eV (46% of the mean size) in rev-vdW-DF2, 0.50 (55%) in r²SCAN+rVV10, 0.35 (39%) in optB88-vdW and 0.16 (18%) in RPBE. On average rev-vdW-DF2 put the 7 from the gas 0.56 eV (77%) too low, the 5 splittings on the surface 0.29 eV (31%) too low and the 3 recombinations 0.28 eV (22%) too high. In rev-vdW-DF2, 29 differences between them of over 0.2 eV (0.87 on average) were 58% off, and 86% had the right sign. So rev-vdW-DF2 missed our pass mark (0.2 eV and 25%, with differences under 50% off and 85% right in sign). RPBE met it. Trends between faces are barely tested. No measured case had a halogen, a precursor or a large ligand, or was on Mo or a silicide. In all 26 whole reactions that were checked against tabulated enthalpies (of metal halides, carbonyls and RuO₄), all four methods put the way from the gaseous precursor to the film too far uphill, by a mean 1.6 to 1.9 eV a molecule (47% to 57% of the mean size). Their spread doesn't show this error, and how it's shared among the steps is unknown."], "members": [{"member": "CsCl-type RuSi(110)", "note": "Further bonds part past its top. On a rigid slab the saddle has no imaginary mode, so its lowest one is left out of the rates.", "rev-vdW-DF2": 0.89, "r²SCAN+rVV10": 1.19, "optB88-vdW": 1.2, "RPBE": 1.5}, {"member": "Ru(0001)", "note": "Further bonds part past its top. ", "rev-vdW-DF2": 0.87, "r²SCAN+rVV10": 1.02, "optB88-vdW": 0.8, "RPBE": 1.15}], "agreement": {"margin": 0.05, "all methods but RPBE": {"on_each_member's_sign": {"agree": 2, "disagree": 0}, "on_each_pair's_order": {"agree": 0, "disagree": 0, "too_close_to_tell": 1}}, "all methods": {"on_each_member's_sign": {"agree": 2, "disagree": 0}, "on_each_pair's_order": {"agree": 0, "disagree": 0, "too_close_to_tell": 1}}, "r²SCAN+rVV10 against rev-vdW-DF2": {"on_each_member's_sign": {"agree": 2, "disagree": 0}, "on_each_pair's_order": {"agree": 0, "disagree": 0, "too_close_to_tell": 1}, "mean_difference": 0.225, "mean_absolute_difference_as_percent_of_the_mean_size": 25.6, "mean_absolute_difference_in_changes_between_members_as_percent_of_their_mean_size": null}, "optB88-vdW against rev-vdW-DF2": {"on_each_member's_sign": {"agree": 2, "disagree": 0}, "on_each_pair's_order": {"agree": 0, "disagree": 0, "too_close_to_tell": 1}, "mean_difference": 0.12, "mean_absolute_difference_as_percent_of_the_mean_size": 21.6, "mean_absolute_difference_in_changes_between_members_as_percent_of_their_mean_size": null}, "RPBE against rev-vdW-DF2": {"on_each_member's_sign": {"agree": 2, "disagree": 0}, "on_each_pair's_order": {"agree": 0, "disagree": 0, "too_close_to_tell": 1}, "mean_difference": 0.445, "mean_absolute_difference_as_percent_of_the_mean_size": 50.6, "mean_absolute_difference_in_changes_between_members_as_percent_of_their_mean_size": null}}}]}